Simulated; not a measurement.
{"formula": "PtRhSbO6", "space_group": "P-31c", "property": "orbital make-up of the electronic states", "method": {"name": "r²SCAN, with Löwdin's projections of the states", "program": "our DFT code", "known_error": "In our tests on 61 crystals, our DFT code and VASP agreed within 0.05 eV on a centre and 1 point on a share nine times in ten, but another choice of orbitals often changes a share by 10 to 60% of itself, and typically moves a centre by 0.1 eV, or by 0.3 for an early metal's d and 0.7 for a metal's p."}, "notes": ["Our DFT code projects the states on free atoms' orbitals, made orthogonal by Löwdin's method, and our own script averages over energy, so counts and shares are approximate.", "A shell's centre is the mean energy of the middle 80% of its filled states, over all its element's atoms, and its marks are the means around their 10% and 90% points. Its count includes its share of the bonds, so a formally empty shell has one too.", "What a shell has below the lowest energy that is counted, as in the 2s bands of N, O and F, is left out, so its count can be short.", "Energies are from the valence-band top, and states are counted down to −12 eV, or −17 for Sb 5s. A shell may have gaps between its marks, so its centre is a mean and needn't be a level. Weight in a distant band can pull a mark far out, and the centre too.", "The shares of the highest filled and the lowest empty state are means over any states that are degenerate with them. Those within 0.3 eV can differ, since a flatter band nearby can outweigh that state.", "The rest of the states lies in shells that aren't named, such as most elements' outer s, or in no orbital, as between the atoms. Most metals' empty p shells aren't projected on, so their neighbours' counts and shares take in part of that weight.", "These states are calculated without spin–orbit coupling, which would split Pt 5d and Sb 5p."], "caution": "The crystal's structure or ground state is in some doubt; see the notes after the results.", "structure": {"cell": {"a": 5.143, "c": 8.589}, "sites": [["Pt", "2c", "1/3", "2/3", 0.25], ["Rh", "2b", 0, 0, 0], ["Sb", "2d", "2/3", "1/3", 0.25], ["O", "12i", 0.0029, 0.3452, 0.6256]], "relaxed_in": "r²SCAN", "starting_structure": "a calculated one from the Alexandria database"}, "values": {"filled_shells": {"Pt 5d": {"electrons_per_atom": 7.6, "centre_eV": -4.4, "lower_mark_eV": -7.6, "upper_mark_eV": -1.1}, "Rh 4d": {"electrons_per_atom": 7.2, "centre_eV": -2.36, "lower_mark_eV": -6.4, "upper_mark_eV": -0.4}, "Sb 5s": {"electrons_per_atom": 0.7, "centre_eV": -9.09, "lower_mark_eV": -9.9, "upper_mark_eV": -3.5}, "Sb 5p": {"electrons_per_atom": 1.0, "centre_eV": -6.36, "lower_mark_eV": -7.8, "upper_mark_eV": -2.9}, "O 2p": {"electrons_per_atom": 4.9, "centre_eV": -4.38, "lower_mark_eV": -7.6, "upper_mark_eV": -1.2}}, "shares_within_0.3_eV_of_the_valence_band_top_percent": {"O 2p": 48, "Rh 4d": 39, "Pt 5d": 10, "the rest": 2}, "shares_within_0.3_eV_of_the_conduction_band_bottom_percent": {"Rh 4d": 45, "O 2p": 20, "Pt 5d": 16, "Sb 5s": 4, "Sb 5p": 1, "the rest": 13}, "shares_of_the_highest_filled_state_percent": {"O 2p": 50, "Rh 4d": 38, "Pt 5d": 10, "the rest": 2}, "shares_of_the_lowest_empty_state_percent": {"Rh 4d": 48, "Pt 5d": 17, "O 2p": 15, "Sb 5s": 4, "Sb 5p": 2, "the rest": 15}}, "ground_state": {"method": "r²SCAN", "program": "our DFT code", "energy_above_hull_meV_per_atom": 89, "magnetic_order": "none"}, "notes_on_the_results": {"notes": ["The remaining notes are on the crystal's structure and ground state.", "In our tests on compounds of Rh, Ir, Pd, Pt or Au with oxygen or a halogen, so narrow a gap in r²SCAN was typically 45 to 65% narrower than HSE06's, which may itself be too wide."]}, "run_times": {"this_property": ["Our DFT code, r²SCAN single point with density of states (18 atoms, 196 k-points, 1,183-point k-mesh for the density of states): 19 s on 16 vCPUs (AMD EPYC)."]}}